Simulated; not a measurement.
{"formula": "B2AsP", "space_group": "P-4m2", "property": "point defect", "of": {"defect": "P vacancy"}, "method": {"name": "DD-RSH-CAM supercell at one k-point, with the atoms held where r²SCAN left them after a search in PBEsol, and corrected for its size", "program": "VASP 6.6.1, with our DFT code for the band gap and the permittivities, and pydefect 0.10.1 for the correction", "known_error": "Seven anion vacancies' levels were 0.2 eV from measured ones on average."}, "notes": ["Charges from +3 to −3 were calculated, in a supercell of 68 atoms whose images lie 9.9 Å apart. There, at one mean-value k-point, away from Γ, VASP relaxed 20 defect structures with PBEsol, and then, with r²SCAN, the best at each charge that the defect held. A relaxation stops, often at its first step in the second functional, once it is predicted to gain under 4 meV more in the first or 8 meV in the second, and that gain is counted. One that runs out of steps may have up to 50 meV left. The size correction (after Kumagai and Oba) uses a static permittivity of 9.1 to 9.2 by axis.", "The remaining notes are on the crystal's structure and ground state.", "The gap in r²SCAN is typically 20 to 30% too narrow, by our tests."], "caution": "Some of these results are doubtful; see the notes after them.", "values": {"host_band_gap_eV": 1.79, "stable_charges": [0, -1, -2], "transition_levels": [{"charges": "0/-1", "above_valence_band_eV": 0.67, "below_conduction_band_eV": 1.12}, {"charges": "-1/-2", "above_valence_band_eV": 1.2, "below_conduction_band_eV": 0.59}]}, "structure": {"cell": {"a": 3.293, "c": 4.661}, "sites": [["B", "2g", 0, 0.5, 0.2624], ["As", "1a", 0, 0, 0], ["P", "1c", 0.5, 0.5, 0.5]], "relaxed_in": "r²SCAN", "starting_structure": "a calculated one from the Alexandria database"}, "ground_state": {"method": "r²SCAN", "program": "our DFT code", "energy_above_hull_meV_per_atom": 29, "magnetic_order": "none"}, "notes_on_the_results": {"notes": ["VASP then ran DD-RSH-CAM on five of the defect's structures and on the perfect cell, with the atoms held. Those are the states that were stable in r²SCAN or might become so, and the hybrid hasn't tested any other charge. The valence-band top is the perfect cell's highest level, moved by r²SCAN's step from its k-point to the true top, and the gap of 1.8 eV is DD-RSH-CAM's by our DFT code. DD-RSH-CAM's share of exact exchange falls from 100% at short range to 11% at long range, which is the inverse of the crystal's electronic permittivity, and is half way between at 0.3 Å.", "As the Fermi level rises through the gap, the defect's charge goes from 0 to −1, then −2. (0/−1) lies 0.67 eV above the valence-band top and 1.12 eV below the conduction-band bottom. (−1/−2) lies 1.20 eV above the valence-band top and 0.59 eV below the conduction-band bottom. No positive state was found to be stable in the gap (though the crossing (+1/0) lies only 0.17 eV inside the valence band).", "Counting from the valence-band top, the study from r²SCAN's energies, in HSE06's gap of 1.8 eV, has (0/−1) at 0.70 eV; (−1/−2) at 1.23 eV. That puts (0/−1) 1.10 eV and (−1/−2) 0.58 eV below HSE06's conduction-band bottom. Not all of that study's levels are settled.", "At a charge of 0, with one unpaired electron and 46% of the atoms' spin on one P, one B atom nearby moves 2.4 Å, into the empty site, and then has 3 B at 1.75 Å. At a charge of −1, one B atom nearby moves 2.4 Å, into the empty site, and then has 3 B at 1.75 Å. At a charge of −2, with one unpaired electron and 59% of the atoms' spin on two As, one B atom nearby moves 2.4 Å, into the empty site, and then has 3 B at 1.75 Å.", "Not every starting structure settled in the search for a distortion that traps a hole at a charge of −1, so a lower state at a charge of 0 may have been missed.", "At a charge of 0, −1 and −2 it has in effect become B on P's site beside a vacancy of B. No barrier to that change was calculated, so a plain vacancy may persist, with other levels. Only the nearest neighbours are listed, so longer bonds may be left out."]}, "run_times": {"this_property": ["Our DFT code, r²SCAN DFPT permittivity and Born charges with their ground state (4 atoms, 490 k-points, 1,690-point k-mesh for the density and further k-points of its own for the field's response): 29 s on 4 vCPUs (AMD EPYC).", "Our DFT code, RPA@r²SCAN dielectric matrix at one q-point with its ground state (4 atoms, 8 k-points, 454 empty bands, 150 eV screening cutoff): 5 s on 4 vCPUs (Intel Xeon).", "Our DFT code, DD-RSH-CAM single point (4 atoms, 256 k-points): 14 s on 16 vCPUs (Intel Xeon).", "Our DFT code, DD-RSH-CAM's screened stand-in single point with band energies (4 atoms, 256 k-points, bands at 3 k-points): 19 s on 16 vCPUs (Intel Xeon).", "Our DFT code, r²SCAN single point (4 atoms, 245 k-points): 5 s on 4 vCPUs (Intel Xeon).", "Our DFT code, HSE06 single point with band energies (4 atoms, 256 k-points, bands at 3 k-points): 16 s on 16 vCPUs (Intel Xeon).", "Our DFT code, r²SCAN single point with band energies (4 atoms, 567 k-points, bands at 4 k-points): 7 s on 4 vCPUs (Intel Xeon).", "Our DFT code, r²SCAN DFPT Γ-point phonons, permittivity and Born charges with their ground state (4 atoms, 490 k-points, 1,690-point k-mesh for the density and further k-points of its own for the field's response): 53 s on 4 vCPUs (AMD EPYC).", "pydefect, finite-size charge corrections, 26 runs: 2 to 3 s each on 4 vCPUs, summing to 65 s.", "Its runs, timed or not, include those on the perfect crystal, and the semilocal search for the defect's structures."]}}